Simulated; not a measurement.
{"formula": "K2BeSnF6", "space_group": "P1", "property": "spin–orbit splittings at the band edges", "method": {"name": "r²SCAN with spin–orbit coupling", "program": "dft", "known_error": "In our tests on 11 semiconductors with no atom heavier than tellurium, r²SCAN's split-off energies were typically 5% under the measured ones (in Carrier and Wei, arXiv:cond-mat/0403409), while its gaps are usually too narrow, and its spin splittings have had only one test against measurement (Sakano et al., arXiv:1205.3005)."}, "notes": ["The bands, and so the gap, were made self-consistent with spin–orbit coupling, with no atom moved.", "Coordinates of k are in the reciprocal axes of the conventional cell.", "The remaining notes are on the crystal's structure and ground state.", "The gap of a halide in r²SCAN is typically 25 to 35% too narrow, by our tests."], "caution": "The crystal's structure or ground state is in some doubt; see the notes after the results.", "values": {"r²SCAN_gap_without_the_coupling_eV": 5.19, "r²SCAN_gap_with_the_coupling_eV": 5.16, "valence_top_at": "zone-boundary point k = (0.5, 0, −0.5)", "conduction_bottom_at": "near k = (0.48, 0, −0.02)", "valence_spin_splitting_meV": 0, "valence_spin_splitting_coefficient_α_eV_Å": 0.06, "conduction_spin_splitting_meV": 14, "conduction_spin_splitting_coefficient_α_eV_Å": 0.23}, "structure": {"cell": {"a": 5.068, "b": 6.213, "c": 7.001, "alpha": 91.21, "beta": 104.41, "gamma": 119.89}, "sites": [["K", "1a", 0, 0, 0], ["K", "1a", 0.4154, 0.2085, 0.6169], ["Be", "1a", 0.2414, 0.6537, 0.8209], ["Sn", "1a", 0.4468, 0.7169, 0.3523], ["F", "1a", 0.1232, 0.8275, 0.3172], ["F", "1a", 0.4611, 0.7948, 0.6847], ["F", "1a", 0.2102, 0.4005, 0.8456], ["F", "1a", 0.4288, 0.8355, 1.0353], ["F", "1a", 0.7945, 1.0812, 0.4309], ["F", "1a", 0.9305, 0.6483, 0.7432]], "relaxed_in": "r²SCAN", "starting_structure": "a calculated one from the Alexandria database"}, "ground_state": {"method": "r²SCAN", "program": "dft", "energy_above_hull_meV_per_atom": 52, "magnetic_order": "none"}, "notes_on_the_results": {"notes": ["Without the coupling, neither edge is a threefold level that lies clear of the other bands, so no split-off energy is given.", "Spins at the valence edge: the band's two branches lie within 1 meV of each other. Near the zone-boundary point k = (0.5, 0, −0.5) they part by 2αk, with a linear coefficient α of 0.06 eV Å roughly along [3 1 −1], under 0.05 roughly along [2 1 2], and next to nothing at right angles to both. The spins circle round the point at right angles to k, in Rashba's pattern. Their component along any one axis makes up at most 81% of their squared length, with each direction of k weighted by its splitting squared. Rashba's pattern makes up 88% of the spins' squared length, with the same weights.", "Spins at the conduction edge: the band's two branches lie 14 meV apart. The edge lies 0.042 Å⁻¹ from the zone-boundary point k = (0.5, 0, 0), where time reversal makes them meet, and 3.8 meV lower than the band there. Near that point they part by 2αk, with a linear coefficient α of 0.23 eV Å roughly along [3 1 0], 0.08 roughly along [0 2 −1], and next to nothing at right angles to both. The spins mix Rashba's pattern with a radial one. Their component along any one axis makes up at most 89% of their squared length, with each direction of k weighted by its splitting squared. Rashba's pattern makes up 45% of the spins' squared length, with the same weights.", "The remaining notes are on the crystal's structure and ground state.", "The crystal's relaxation moved far from the starting structure."]}, "run_times": {"this_property": ["r²SCAN+SOC single point with band energies (10 atoms, 60 k-points, with a search for the band edges over many further k-points): 28 s on 16 vCPUs (Intel Xeon)."]}}